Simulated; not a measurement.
{"formula": "Sm(OH)2Br", "space_group": "P2_1/m", "property": "band gap", "method": {"name": "HSE06, without phonons or spin–orbit coupling", "program": "our DFT code", "known_error": "In our tests on crystals other than halides to which it gave 4 to 6 eV, HSE06 missed 14 measured band gaps by 0.4 eV on average, nearly always too narrow, and 28 edges of absorption by as much, either way."}, "notes": ["Real 4f levels can lie within the gap, and absorb light below it.", "The remaining notes are on the crystal's structure and ground state.", "Sm is calculated as trivalent, with its 4f electrons held in the core, so their moment and levels are left out. Its PAW file is pslibrary's, regenerated with an added f projector that was set by agreement with VASP.", "Sm's empty 4f level may really lie below the conduction band, and narrow the gap."], "caution": "The crystal's structure or ground state is in some doubt; see the notes after the results.", "structure": {"cell": {"a": 6.172, "b": 3.843, "c": 6.998, "beta": 111.97}, "sites": [["Sm", "2e", 0.1942, 0.25, 0.3767], ["O", "2e", 0.0684, 0.25, 0.6587], ["O", "2e", 0.6031, 0.25, 0.4237], ["H", "2e", 0.1908, 0.25, 0.7945], ["H", "2e", 0.6145, 0.25, 0.2895], ["Br", "2e", 0.7328, 0.25, 0.9401]], "relaxed_in": "r²SCAN+rVV10", "starting_structure": "a calculated one, made by putting other elements into a structure from the Materials Project or the Crystallography Open Database and relaxing it with the learned potential PET-OMat"}, "values": {"band_gap_eV": 5.39, "gap_type": "direct", "valence_top_at": "Γ", "conduction_bottom_at": "Γ", "least_direct_gap_eV": 5.39}, "ground_state": {"method": "r²SCAN+rVV10", "program": "our DFT code", "energy_above_hull_meV_per_atom": 0, "band_gap_eV": 4.61, "magnetic_order_without_4f_moments": "none"}, "notes_on_the_results": {"notes": ["The remaining notes are on the crystal's structure and ground state.", "The crystal's strongest bonds, judged by their lengths, formed layers before its relaxation, and now form a three-dimensional network."]}, "run_times": {"this_property": ["Our DFT code, HSE06 single point with band energies (12 atoms, 45 k-points, bands at 2 k-points): 40 s on 16 vCPUs (Intel Xeon)."]}}